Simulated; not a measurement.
{"formula": "Pt2FeGa", "space_group": "I4/mmm", "property": "relaxed structure and formation energy", "method": {"name": "r²SCAN", "program": "our DFT code", "known_error": "On magnetic metals in our tests, it missed measured formation enthalpies by 0.08 eV per atom and volumes by 2% on average. Its competing phases and elements may have used any of our builds. Put on one zero, their energies agreed within 0.13 meV per atom in nine of ten, but about one magnetic run in fifty ended in another state."}, "notes": ["A learned potential took the relaxation's first steps, and DFT finished it. No distortion of lower symmetry was looked for, except any that an order of spins or orbitals brings, so the crystal may be unstable against one.", "The values with spin–orbit coupling rest on a further run, with no atom moved and the spins started along c. All the others leave it out. In our tests on six compounds, our DFT code and VASP differed by 0.01 eV per atom on average in the coupling's effect on the formation energy.", "The hull is built from a list of measured and predicted phases of these elements, in the same method. Most of those were relaxed by a learned potential and then loosely by DFT, which in a few left the potential's cell as it was.", "In our tests the cohesive energies of 22 transition metals missed by 0.4 eV per atom on average, and a compound carries its elements' errors in proportion.", "The states at the Fermi level are averaged over about 0.1 eV.", "r²SCAN puts the magnetic metals Cr, Fe and Co too low in energy beside many of their compounds, so one that has been made can seem unstable, most of all where that element is among its competing phases. In our tests, the formation energies of CoSb, Co₂P, Zr₂Co, HfCo₂, FeGe, FeSi and Cr₃Si lay about 0.1 to 0.2 eV per atom above measured ones, but those of Pt's alloys with Cr or Fe (CrPt₃, FePt, FePt₃ and Fe₃Pt) lay about as far below.", "r²SCAN can give a metal moments that are too large, or that the real one lacks, and can choose the wrong order."], "structure": {"cell": {"a": 3.926, "c": 7.395}, "sites": [["Pt", "4d", 0, 0.5, 0.25], ["Fe", "2a", 0, 0, 0], ["Ga", "2b", 0, 0, 0.5]], "relaxed_in": "r²SCAN", "before_relaxation": {"source": "a calculated one from the Alexandria database", "space_group": "I4/mmm", "cell": {"a": 3.982, "c": 7.251}, "sites": [["Pt", "4d", 0, 0.5, 0.25], ["Fe", "2a", 0, 0, 0], ["Ga", "2b", 0, 0, 0.5]]}}, "values": {"formation_energy_eV_per_atom": -0.469, "energy_above_hull_meV_per_atom": 56, "cohesive_energy_eV_per_atom": 5.18, "band_gap_eV": 0.0, "states_at_fermi_level_per_eV_per_atom": 0.32, "unenhanced_sommerfeld_coefficient_mJ_per_K2_per_mol_of_atoms": 0.76, "density_g_per_cm3": 15.03, "volume_Å3_per_atom": 14.25, "magnetic_order": "ferromagnetic", "kind_of_order_is_decided_in_this_method": true, "net_moment_μB_per_formula_unit": 3.48, "formation_energy_with_spin_orbit_eV_per_atom": -0.442, "band_gap_with_spin_orbit_eV": 0.0, "states_at_fermi_level_with_spin_orbit_per_eV_per_atom": 0.36, "dimensions_of_bonding": 3, "is_polar": false, "nearest_neighbours_Å": {"Pt–Fe": 2.7, "Pt–Ga": 2.7}, "neighbours": {"Pt": "4 Fe at 2.70 Å, 4 Ga at 2.70 Å and 4 Pt at 2.78 Å [cuboctahedron]", "Fe": "8 Pt at 2.70 Å and 4 Ga at 2.78 Å [cuboctahedron]", "Ga": "8 Pt at 2.70 Å and 4 Fe at 2.78 Å [cuboctahedron]"}, "shortest_distances_of_other_pairs_Å": {"Fe–Fe": 3.93, "Ga–Ga": 3.93}, "lowest_mixture_of_other_formulas": [{"formula": "FePt", "space_group": "P4/mmm", "share_of_atoms": 0.5, "formation_energy_eV_per_atom": -0.341, "structure_is_from": "the Materials Project"}, {"formula": "PtGa", "space_group": "P6_3/mmc", "share_of_atoms": 0.5, "formation_energy_eV_per_atom": -0.708, "structure_is_from": "Alexandria"}], "energy_above_that_mixture_meV_per_atom": 56}, "notes_on_the_results": {"notes": ["The formation energy is relative to fcc Pt, ferromagnetic bcc Fe and α-Ga.", "Another structure of this formula, one built by analogy in space group Fm-3m, lies 64 meV per atom above the crystal."]}, "run_times": {"relaxation_and_ground_state": ["The learned potential PET-OMat, first guess at the structure, which DFT may not use (4 atoms): 9 s on 4 vCPUs (Intel Xeon).", "Our DFT code, r²SCAN single point, 11 runs: from 5 s (4 atoms, 147 k-points, spin-polarised) to 21 s (16 atoms, 147 k-points, spin-polarised, light settings) on 4 vCPUs, summing to 1.8 min.", "Our DFT code, r²SCAN single point, 3 runs (spin-polarised): from 12 s (16 atoms, 256 k-points, light settings) to 23 s (8 atoms, 1,944 k-points) on 16 vCPUs (AMD EPYC), summing to 53 s.", "Our DFT code, r²SCAN relaxation (4 atoms, 800 k-points, spin-polarised, 4 steps): 16 s on 4 vCPUs (AMD EPYC).", "Our DFT code, r²SCAN relaxation, 4 runs (spin-polarised): from 13 s (8 atoms, 384 k-points, 6 steps) to 49 s (8 atoms, 1,944 k-points, 5 steps) on 16 vCPUs (AMD EPYC), summing to 94 s.", "Our DFT code, r²SCAN single point with band energies (4 atoms, 3,888 k-points, bands at 301 k-points, spin-polarised): 10 s on 16 vCPUs (AMD EPYC).", "Our DFT code, r²SCAN single point with density of states (4 atoms, 15×15×15 k-mesh, spin-polarised): 16 s on 16 vCPUs (AMD EPYC).", "Our DFT code, r²SCAN+SOC single point with density of states (4 atoms, 15×15×15 k-mesh): 28 s on 16 vCPUs (AMD EPYC).", "Together these used 62 vCPU-minutes."]}}